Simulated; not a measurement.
{"formula": "LaTi0.75Cr0.25O3", "space_group": "Pnma", "property": "random alloy", "of": {"alloy": "LaTi1-xCrxO3", "x": 0.25}, "method": {"name": "r²SCAN+U (U = 1.4 eV on Ti and 1 eV on Cr) on a special quasirandom cell of 80 atoms, at 0 K and without the entropy of mixing; the gap is HSE06's without spin–orbit coupling, from that cell's highest filled level to its lowest empty one", "program": "The DFT code, and icet 4.0 for the arrangement", "known_error": "In our tests on 44 magnetic insulators of 3d metals, HSE06 missed the measured gap, mostly an edge of absorption, by 0.7 eV on average, and was usually too wide."}, "notes": ["The gap is that of one small arrangement, whose outermost levels may lie on a few atoms, so it can differ in a larger cell.", "In our tests two codes' mixing energies differed by up to 1.3 meV per atom, which here would be 0.03 eV in the interaction parameter.", "HSE06 can hold up the moments of an open d shell, and open a false gap in a compound that is really a metal, or make a real gap far too wide.", "r²SCAN+U can choose the wrong magnetic order for an end member, or give one to a crystal that really has none.", "The cell holds only 4 Cr atoms, so it is a rough stand-in for a random alloy.", "The distances are means over each shared site's 6 nearest atoms.", "The formation energy is relative to double hcp La, Ti's fitted energy, Cr's fitted energy and O₂'s fitted energy."], "caution": "Some of these results are doubtful; see the notes after them.", "values": {"band_gap_eV": 1.99, "mixing_energy_meV_per_atom": 3.6, "interaction_parameter_eV_per_shared_site": 0.097, "formation_energy_eV_per_atom": -3.479, "net_spin_moment_μB_per_atom": 0.0, "mean_sizes_of_spin_moments_in_atomic_spheres_μB": {"Ti": 0.62, "Cr": 2.38}, "density_g_per_cm3": 6.31, "volume_Å3_per_atom": 12.4, "volume_above_vegards_law_percent": 0.0, "mean_nearest_neighbour_distances_Å": {"Ti–O": 2.04, "Cr–O": 2.0}}, "structure": {"cell": {"a": 5.591, "b": 7.892, "c": 5.622}, "sites": [["La", "4c", 0.0464, 0.25, 0.4926], [{"Ti": 0.75, "Cr": 0.25}, "4a", 0, 0, 0], ["O", "4c", 0.493, 0.25, 0.5804], ["O", "8d", 0.2063, 0.5417, 0.7111]], "relaxed_in": "r²SCAN+U", "starting_structure": "one between the relaxed LaTiO3 and LaCrO3, both begun in the structure of LaTiO3, which is a measured one from the Crystallography Open Database"}, "ground_state": {"method": "r²SCAN+U", "program": "dft", "energy_above_hull_meV_per_atom": 22}, "notes_on_the_results": {"notes": ["Among measured and predicted phases the hull is of La2Ti2O7 (P2_1), La2TiO5 (Pnma) and Cr, and lies 18 meV per atom below the end members in this structure, from which the mixing energy is taken.", "The cell's spins were started in the antiferromagnetic order that was found for LaCrO3, with its ions' orbitals filled as in the end members. No other start was tried, so a lower state may exist, and a real alloy's spins may be disordered. The mixing energy is taken from each end member's own lowest state, which for LaTiO3 is antiferromagnetic.", "A U can give moments to a compound with one d electron that really has none, as it does the metal SrVO₃, and VO₂, whose ions really pair. An end member here has similarly small moments, so the alloy's values may share that doubt.", "The structure is the supercell's average, in LaTiO3's symmetry, and the atoms lie up to 0.07 Å from its sites. A learned potential took the relaxation's first steps, and DFT finished it.", "The lowest calculated mixture of competing phases rests on the fitted energy of Cr, with which that metal's compounds are usually off by 0.1 eV for each of its atoms, and seldom by over 0.3. Alloys and other metal-rich compounds of Cr are left out in r²SCAN+U, and one of them might lower the mixture."]}, "run_times": {"this_property": ["r²SCAN+U single point, 11 runs (20 atoms): from 8 s (72 k-points, light settings) to 18 s (90 k-points, spin-polarised, light settings) on 4 vCPUs (AMD EPYC), summing to 2.7 min.", "r²SCAN+U single point, 20 runs (spin-polarised): from 9 s (20 atoms, 72 k-points, light settings) to 35 s (20 atoms, 150 k-points) on 16 vCPUs (AMD EPYC), summing to 6.9 min.", "r²SCAN+U search for the lowest filling of the orbitals, 2 runs (20 atoms, 18 k-points, spin-polarised, light settings): 11 to 94 s each on 4 vCPUs (AMD EPYC).", "r²SCAN+U relaxation, 3 runs (20 atoms, spin-polarised): from 22 s (36 k-points, 8 steps) to 52 s (72 k-points, 9 steps) on 16 vCPUs (AMD EPYC), summing to 1.7 min.", "r²SCAN+U single point with band energies, 2 runs (20 atoms, 150 k-points, spin-polarised): 21 s (bands at 43 k-points) and 26 s (bands at 96 k-points) on 16 vCPUs (AMD EPYC).", "The learned potential PET-OMat, first guess at the structure, which DFT may not use (20 atoms): 10 s on 4 vCPUs (AMD EPYC).", "r²SCAN+U single point, 15 runs: from 13 s (20 atoms, 36 k-points, light settings) to 36 s (40 atoms, 16 k-points, spin-polarised, light settings) on 4 vCPUs (AMD EPYC), summing to 5.9 min.", "r²SCAN+U single point, 8 runs (spin-polarised): from 8 s (20 atoms, 36 k-points, light settings) to 8.0 min (80 atoms, 48 k-points) on 16 vCPUs (AMD EPYC), summing to 9.5 min.", "r²SCAN+U relaxation, 3 runs (spin-polarised, 5 steps): from 10 s (20 atoms, 36 k-points) to 4.5 min (80 atoms, 12 k-points) on 16 vCPUs (AMD EPYC), summing to 4.9 min.", "r²SCAN+U single point with band energies, 5 runs (spin-polarised): from 19 s (20 atoms, 150 k-points, bands at 27 k-points) to 16 min (80 atoms, 48 k-points, bands at 81 k-points) on 16 vCPUs (AMD EPYC), summing to 27 min.", "The learned potential PET-OMat, relaxations of the shaken end members, with the choice of their supercell (80 atoms): 56 s on 4 vCPUs (AMD EPYC).", "icet and the learned potential PET-OMat, search for a special quasirandom structure, and its relaxation to start DFT from (80 atoms): 55 s on 4 vCPUs (AMD EPYC).", "r²SCAN+U relaxation, unconverged (80 atoms, 12 k-points, spin-polarised, 6 steps): 7.4 min on 16 vCPUs (AMD EPYC).", "HSE06 single point with band energies (80 atoms, 8 k-points, bands at 2 k-points, spin-polarised): 7.0 min on 32 vCPUs (AMD EPYC).", "Together these used 20 vCPU-hours.", "Its runs, timed or not, include those on its pure end members."]}}